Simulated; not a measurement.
{"conductor": "RuAl (CsCl type)", "grain_boundary": "asymmetric 41.0° boundary (1 -11 7)/(3 -3 1) (Σ57)", "series": ["Asymmetric high-angle grain boundaries in RuAl (CsCl type)", "The asymmetric 41.0° boundary (1 -11 7)/(3 -3 1) (Σ57) in cubic conductors"], "method_of_the_energies": "Plane-wave PAW DFT in our DFT code, at 0 K, without vibrations or spin–orbit coupling. The periodic cell has 264 atoms, and two boundaries about 15 Å apart, which an inversion makes alike. r²SCAN relaxed its atoms (to 0.015 eV/Å, on a coarser mesh, and without the program's test for saddles) and its third vector. The energies are single points on a mesh of 18 k-points in the whole zone, in a single layer along the normal, with a Gaussian smearing of 0.15 eV extrapolated to none, and with the search for lower electronic states on. Those in PBEsol and RPBE are on r²SCAN's structures, scaled evenly to each method's own bulk volume. The plane waves fade out smoothly around 450 eV in r²SCAN, 450 eV in PBEsol and 450 eV in RPBE. The boundary's energy is the excess over the perfect crystal, on the same k-points in the plane, so that much of their error cancels.", "method_of_the_resistance": "Landauer transmission at zero bias between two semi-infinite perfect crystals, from plane-wave PAW DFT in our DFT code, in r²SCAN, PBEsol and LAK (the meta-GGA of Lebeda, Aschebrock and Kümmel), all on one structure. The junction's potential comes from a slab of 397 atoms, with about 15 Å or more of each crystal, k-points that span 38 Å or more, a Gaussian smearing of 0.1 eV and no search for lower electronic states. Each crystal's potential comes from a bulk run of its own. The plane waves fade out smoothly around 450 eV in r²SCAN, 360 eV in PBEsol and 570 eV in LAK. The conductance per area, G, is averaged over the electrons' energies at 300 K, with the atoms at rest, and is summed over 52 inequivalent k-points in r²SCAN, on a fixed mesh of 10×10. With G₁ and G₂ the perfect crystals' ballistic conductances, the specific resistance is 1/G − (1/G₁ + 1/G₂)/2, a formula that takes the arriving electrons' directions to be randomised. 1 fΩ m² is 10⁻¹⁵ Ω m². The junction is one boundary of the periodic cell, cut midway to the next on each side, and not relaxed again. The program's second, refined self-consistent run was left out.", "structure_found_by": "Learned potentials only proposed the structures. 4 independent searches, and one more from their best, made 11,762 trials on the learned NEP89 and PET-MAD-XS, many with annealing, that varied the grains' slide and the boundary's number of atoms, and exchanged unlike atoms, at the crystal's own composition. The learned PET-MAD ranked the best, and another learned potential annealed the lowest again. r²SCAN relaxed 14 candidates, and this is the lowest that ended soundly, as the relaxation's mesh ranked them. No larger repeat was tried, and the search kept the boundary to a layer about 10 Å thick.", "tests": "These tests began from our usual meshes, which have a single layer of k-points along the normal. We tested one randomly drawn high-angle boundary in each of nine conductors, in r²SCAN. Grains about 1.7 times as thick changed the energy by at most 3%. Outside MoSi2, they changed the resistance by 4% in Cu and by under 2% in the rest. In six, 18 Å of each crystal in place of 11, and a finer sum over k-points, each changed the resistance by under 1%. MoSi2's changed by 7% with a longer slab and by 2% with a finer sum. Searches twice as long, from other seeds, changed the energy by at most 1.9% for eight boundaries in elemental metals and eight in compounds, but two of their resistances by 5 and 9%. For one boundary each in CoAl, RhAl, IrAl, NiSi and NiSi2, 22 Å of each crystal in place of 15 changed the resistance by at most 0.4%, though a crystal's potential had strayed by up to 0.5 eV. On 15 ordered grain boundaries in 11 conductors, 25 Å of each crystal in the slab changed the resistance by at most 0.5%. As a second code, SIESTA with TBtrans repeated 21 of our smaller general boundaries and faults in PBEsol, on the same structures and by the same formula. Of those, 9 had guests, and all were drawn at random. Our DFT code's whole resistance differed from SIESTA's by a median 0.9%, and by at most 19%.", "lab_check": "We found no usable measurement of the resistance of a boundary or fault in such a compound. On elemental metals' clean boundaries this method missed its lab check, as in earlier studies, since real polycrystals resisted up to several times as much. These energies haven't been compared with measurements.", "geometry": {"chosen": "At random, from the boundaries with unlike planes on the two sides that fit a small periodic cell, are turned by over 15° and lie over 10° from a symmetric one, leaving out those near Σ3 to Σ11. It stands for a general boundary, but isn't a draw from a real film's.", "lower grain": {"plane": "(1 -11 7)", "along_x": "[-1 -2 -3]"}, "upper grain": {"plane": "(3 -3 1)", "along_x": "[-1 -2 -3]"}, "disorientation_deg": 41.0, "that_smallest_equivalent_rotation's_axis_from_the_boundary's_normal_deg": 90, "sigma": 57, "largest_strain_of_either_grain_in_the_plane_percent": 0.0, "r²SCAN_lattice_constants_A": [2.983, 2.983, 2.983]}, "energy_J_m2": {"r²SCAN": 1.81, "PBEsol": 1.8, "RPBE": 1.61}, "resistance": {"r²SCAN": {"specific_resistance_fOhm_m2": 1.34, "conductance_per_fOhm_m2": 0.482, "perfect_crystal's_ballistic_conductance_per_fOhm_m2": {"lower grain": 1.35, "upper grain": 1.37}, "percent_of_channels_reflected": {"lower grain": 64.3, "upper grain": 64.9}, "percent_that_must_reflect_for_want_of_a_channel_at_the_same_wavevector_of_this_cell": {"lower grain": 3.0, "upper grain": 5.0}, "change_in_the_resistance_on_every_other_k_point_percent": -1.4}, "PBEsol": {"specific_resistance_fOhm_m2": 1.28, "conductance_per_fOhm_m2": 0.4962, "perfect_crystal's_ballistic_conductance_per_fOhm_m2": {"lower grain": 1.36, "upper grain": 1.38}, "percent_of_channels_reflected": {"lower grain": 63.4, "upper grain": 64.0}, "percent_that_must_reflect_for_want_of_a_channel_at_the_same_wavevector_of_this_cell": {"lower grain": 3.0, "upper grain": 4.0}, "change_in_the_resistance_on_every_other_k_point_percent": -1.6}, "LAK": {"specific_resistance_fOhm_m2": 1.41, "conductance_per_fOhm_m2": 0.4649, "perfect_crystal's_ballistic_conductance_per_fOhm_m2": {"lower grain": 1.35, "upper grain": 1.37}, "percent_of_channels_reflected": {"lower grain": 65.4, "upper grain": 66.0}, "percent_that_must_reflect_for_want_of_a_channel_at_the_same_wavevector_of_this_cell": {"lower grain": 3.0, "upper grain": 5.0}, "change_in_the_resistance_on_every_other_k_point_percent": -1.5}}, "its_range_across_methods_as_percent_of_their_mean": 9.7, "resistivity_that_one_such_boundary_across_a_line_every_10_nm_would_add_uOhm_cm": {"r²SCAN": 13.4, "PBEsol": 12.8, "LAK": 14.1}, "resistance_over_that_of_a_wall_that_scatters_every_electron_at_random": {"r²SCAN": 1.8, "PBEsol": 1.8, "LAK": 1.9}, "copper_by_the_same_methods": {"of": "the same boundary", "specific_resistance_fOhm_m2": {"r²SCAN": 0.194, "PBEsol": 0.192, "LAK": 0.199}, "this_one's_over_that": {"r²SCAN": 6.9, "PBEsol": 6.7, "LAK": 7.1}}, "another_form_of_this_boundary": {"about": "In r²SCAN, the next form, as the relaxation's mesh ranked them.", "energy_J_m2": 1.82, "specific_resistance_fOhm_m2": 1.53}, "the_boundary": {"about": "In r²SCAN, against the perfect crystal with as many atoms. An atom is disturbed if its dozen or so nearest neighbours lie, as a root mean square, over 0.26 Å from their places on either side, where one of the wrong element counts as missing.", "repeat's_area_A2": 116.4, "excess_volume_A3_per_A2": 0.38, "disturbed_atoms_per_nm2": 37.8, "thickness_of_their_layer_A": 5.5, "change_in_pairs_within_2.78_A_per_nm2": {"Al–Al": 7.7, "Al–Ru": -34.4, "Ru–Ru": 10.3}, "shortest_distances_A": {"Al–Al": {"here": 2.64, "in_the_bulk": 2.98}, "Al–Ru": {"here": 2.35, "in_the_bulk": 2.58}, "Ru–Ru": {"here": 2.33, "in_the_bulk": 2.98}}, "roomiest_hole's_distance_to_its_atoms_A": {"here": 2.23, "in_the_bulk": 1.67}}, "structure": {"repeat_in_the_plane_A": [[11.1615, 0.0, 0.0], [3.9862, 10.4254, 0.0]], "lower_crystal": {"fills_the_heights_below_A": -0.057, "vectors_A": [[-3.9862, -10.4254, 0.0], [11.1615, 0.0, 0.0], [-0.7973, 2.8655, 0.2281]], "atoms_A": [["Ru", 9.966, 4.298, 0.342], ["Al", 7.574, 5.213, 0.0]]}, "atoms_between_A": [["Al", 7.574, 5.213, 0.0], ["Ru", 10.768, 1.436, 0.1], ["Al", 6.784, 8.095, 0.2], ["Ru", 9.968, 4.311, 0.303], ["Al", 1.998, 0.508, 0.409], ["Ru", 9.192, 7.172, 0.517], ["Al", 12.355, 3.413, 0.642], ["Ru", 8.372, 10.045, 0.785], ["Al", 11.575, 6.235, 0.867], ["Ru", 3.565, 2.452, 1.044], ["Al", 10.763, 9.125, 1.149], ["Ru", 2.77, 5.338, 1.313], ["Al", 5.972, 1.543, 1.404], ["Ru", 13.137, 8.19, 1.541], ["Al", 5.15, 4.403, 1.652], ["Ru", 8.352, 0.629, 1.759], ["Al", 4.358, 7.293, 1.855], ["Ru", 7.554, 3.501, 1.95], ["Al", 14.752, 10.12, 2.033], ["Ru", 6.777, 6.355, 2.111], ["Al", 9.98, 2.613, 2.192], ["Ru", 5.985, 9.235, 2.376], ["Al", 9.172, 5.51, 2.443], ["Ru", 1.193, 1.698, 2.556], ["Al", 8.399, 8.337, 2.634], ["Ru", 11.565, 4.559, 2.879], ["Al", 3.591, 0.711, 2.999], ["Ru", 10.807, 7.389, 3.045], ["Al", 2.783, 3.587, 3.235], ["Ru", 9.975, 10.272, 3.361], ["Al", 13.139, 6.528, 3.579], ["Ru", 5.141, 2.67, 3.592], ["Al", 12.343, 9.335, 3.779], ["Ru", 4.311, 5.576, 3.813], ["Al", 7.487, 1.809, 3.958], ["Al", 6.697, 4.675, 4.079], ["Ru", 3.585, 8.477, 4.115], ["Ru", 9.893, 0.915, 4.13], ["Al", 5.957, 7.435, 4.149], ["Ru", 9.162, 3.784, 4.308], ["Al", 1.121, 0.071, 4.38], ["Ru", 8.362, 6.739, 4.597], ["Al", 11.564, 2.805, 4.73], ["Ru", 7.626, 9.336, 4.985], ["Al", 10.748, 5.739, 5.009], ["Al", 10.103, 8.465, 5.081], ["Ru", 2.733, 1.807, 5.227], ["Ru", 1.985, 4.667, 5.433], ["Al", 5.166, 0.992, 5.562], ["Al", 4.426, 3.895, 5.71], ["Ru", 12.338, 7.654, 5.927], ["Al", 9.198, 2.174, 6.109], ["Al", 13.999, 9.778, 6.113], ["Al", 3.513, 6.763, 6.122], ["Ru", 5.463, 8.824, 6.164], ["Ru", 6.737, 3.057, 6.18], ["Al", 8.281, 5.012, 6.219], ["Ru", 7.564, 0.181, 6.227], ["Ru", 5.891, 5.969, 6.271], ["Ru", 9.577, 9.28, 7.247], ["Ru", 12.032, 3.044, 7.371], ["Al", 12.047, 5.601, 7.379], ["Ru", 9.742, 6.647, 7.432], ["Al", 3.298, 2.212, 7.477], ["Ru", 7.29, 10.052, 7.526], ["Al", 0.886, 0.545, 7.817], ["Al", 7.338, 7.413, 7.845], ["Al", 9.741, 3.911, 8.127], ["Ru", 9.643, 1.18, 8.224], ["Ru", 4.869, 8.28, 8.35], ["Ru", 7.314, 4.816, 8.37], ["Al", 7.357, 2.238, 8.531], ["Al", 4.95, 5.772, 8.666], ["Al", 13.619, 9.142, 8.686], ["Ru", 5.031, 3.26, 8.81], ["Ru", 2.593, 6.686, 8.817], ["Ru", 11.266, 10.117, 8.82], ["Al", 11.315, 7.577, 9.238], ["Al", 2.515, 4.104, 9.263], ["Al", 4.914, 0.684, 9.3], ["Ru", 8.9, 8.521, 9.595], ["Ru", 11.32, 5.034, 9.629], ["Ru", 2.501, 1.544, 9.63], ["Al", 11.281, 2.443, 9.925], ["Al", 8.933, 5.956, 9.96], ["Al", 6.531, 9.429, 10.006], ["Ru", 4.145, 10.274, 10.253], ["Ru", 6.533, 6.894, 10.303], ["Ru", 8.897, 3.342, 10.354], ["Al", 8.921, 0.783, 10.675], ["Al", 6.502, 4.299, 10.712], ["Al", 4.088, 7.727, 10.76], ["Ru", 6.528, 1.709, 10.938], ["Ru", 4.104, 5.185, 10.969], ["Ru", 12.854, 8.664, 10.989], ["Al", 4.14, 2.649, 11.288], ["Al", 12.903, 6.114, 11.316], ["Al", 10.486, 9.592, 11.344], ["Ru", 10.494, 7.042, 11.655], ["Ru", 1.72, 3.539, 11.661], ["Ru", 4.12, 0.082, 11.674], ["Al", 1.712, 0.978, 12.017], ["Al", 10.505, 4.474, 12.019], ["Al", 8.109, 7.942, 12.048], ["Ru", 10.501, 1.901, 12.357], ["Ru", 8.113, 5.381, 12.359], ["Ru", 5.718, 8.853, 12.381], ["Al", 14.484, 9.764, 12.676], ["Al", 5.711, 6.285, 12.691], ["Al", 8.087, 2.801, 12.723], ["Ru", 8.108, 0.248, 13.045], ["Ru", 5.702, 3.723, 13.05], ["Ru", 3.307, 7.2, 13.073], ["Al", 5.724, 1.174, 13.357], ["Al", 3.314, 4.64, 13.373], ["Al", 12.082, 8.119, 13.388], ["Ru", 3.323, 2.083, 13.712], ["Ru", 12.09, 5.56, 13.726], ["Ru", 9.699, 9.041, 13.74], ["Al", 9.705, 6.48, 14.057], ["Al", 12.096, 2.999, 14.059], ["Al", 7.31, 9.954, 14.073], ["Ru", 9.702, 3.911, 14.411], ["Ru", 0.921, 0.435, 14.418], ["Ru", 7.303, 7.386, 14.424], ["Al", 7.31, 4.823, 14.742], ["Al", 9.691, 1.353, 14.758], ["Al", 4.915, 8.298, 14.763], ["Ru", 4.917, 5.738, 15.093], ["Ru", 13.69, 9.22, 15.092], ["Ru", 7.298, 2.26, 15.107], ["Al", 4.906, 3.18, 15.436], ["Al", 13.685, 6.656, 15.438], ["Al", 11.304, 10.131, 15.44]], "upper_crystal": {"fills_the_heights_above_A": 15.609, "vectors_A": [[-2.3918, 3.4751, 0.0], [-8.7697, -3.4751, 0.0], [-2.3917, -1.6461, 0.6844]], "atoms_A": [["Ru", 7.307, 2.266, 15.096], ["Al", 4.916, 3.18, 15.438]]}}, "notes_on_the_results": {"doubts": ["In r²SCAN another form, within 0.01 J/m² of this one, resists 14% more."]}, "run_times": ["r²SCAN relaxation of the bulk, in our DFT code (2 atoms): 8 s on 16 vCPUs (AMD EPYC).", "search for the boundary's low forms, on the learned potentials NEP89, PET-MAD-XS and PET-MAD, 5 runs: 6,475 to 6,554 s each on 32 vCPUs (AMD EPYC, Intel Xeon).", "anneals by molecular dynamics, and relaxations with a learned potential, and not DFT, 3 runs (264 to 282 atoms): 553 to 659 s each on one shared H100.", "r²SCAN relaxation of a form of the boundary, in our DFT code, 14 runs (260 to 282 atoms): 146 to 617 s each on 16 vCPUs (AMD EPYC, AMD EPYC 9755, Intel Xeon, Intel Xeon 6975P-C, Intel Xeon Platinum 8488C).", "r²SCAN single points of the grains' perfect crystals, in our DFT code, 2 runs (2 atoms): 8 to 140 s each on 16 vCPUs (AMD EPYC, Intel Xeon).", "r²SCAN single point of the bicrystal, in our DFT code, 2 runs (260 to 264 atoms): 2,189 to 2,367 s each on 32 vCPUs (AMD EPYC, AMD EPYC 9755).", "PBEsol relaxation of the bulk, in our DFT code (2 atoms): 6 s on 16 vCPUs (AMD EPYC).", "PBEsol single point of the bicrystal, in our DFT code (264 atoms): 601 s on 32 vCPUs (Intel Xeon).", "PBEsol single points of the grains' perfect crystals, in our DFT code (2 atoms): 27 s on 16 vCPUs (AMD EPYC).", "RPBE relaxation of the bulk, in our DFT code (2 atoms): 6 s on 16 vCPUs (AMD EPYC).", "RPBE single point of the bicrystal, in our DFT code (264 atoms): 917 s on 32 vCPUs (Intel Xeon).", "RPBE single points of the grains' perfect crystals, in our DFT code (2 atoms): 42 s on 16 vCPUs (Intel Xeon Platinum 8488C).", "r²SCAN transmission in our DFT code, 2 runs (395 to 397 atoms): 266 to 278 s each on one H100.", "PBEsol transmission in our DFT code (397 atoms): 229 s on one H100.", "LAK transmission in our DFT code (397 atoms): 688 s on one H100."]}